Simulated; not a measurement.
{"formula": "V2PtGe", "space_group": "P4/mmm", "property": "plasma frequency and Fermi velocity", "method": {"name": "r²SCAN", "program": "The DFT code and BoltzTraP2 26.3.1", "known_error": "In our tests on 28 metals, its plasma frequencies missed the measured ones by 13% in the median and were mostly too high, most of all in the magnets Fe and FeSn, at 1.7 and 2.6 times the measured."}, "notes": ["BoltzTraP2 interpolated the bands from 565 irreducible k-points. The sums over the Fermi surface are at 300 K, without spin–orbit coupling. The plasma frequency is Drude's, unscreened. All electrons are taken to have one mean free path λ, which isn't calculated. Correlations that make electrons heavier are left out.", "These are the figures of the magnetic order that is given, and can change much with that order.", "The remaining notes are on the crystal's structure and ground state.", "r²SCAN can give a metal moments that are too large, or that the real one lacks, and can choose the wrong order."], "structure": {"cell": {"a": 3.743, "c": 4.088}, "sites": [["V", "2e", 0, 0.5, 0.5], ["Pt", "1a", 0, 0, 0], ["Ge", "1c", 0.5, 0.5, 0]], "relaxed_in": "r²SCAN", "starting_structure": "a calculated one from the Alexandria database"}, "values": {"plasma_frequency_eV": 4.35, "rms_fermi_velocity_1e5_m_per_s": 4.59, "resistivity_times_mean_free_path_1e-16_ohm_m2": 13.4, "lowest_plasma_frequency_eV": 2.94, "highest_plasma_frequency_eV": 4.9, "resistivity_times_mean_free_path_along_best_axis_1e-16_ohm_m2": 11.1, "resistivity_times_mean_free_path_along_worst_axis_1e-16_ohm_m2": 22.4}, "ground_state": {"method": "r²SCAN", "program": "dft", "energy_above_hull_meV_per_atom": 34, "magnetic_order": "antiferromagnetic"}, "notes_on_the_results": {"notes": ["The plasma frequency is 4.90 eV in the ab plane and 2.94 along c, with a root mean square of 4.35. On their own k-mesh, these sums have 0.49 states per eV and atom at the Fermi level.", "The resistivity times λ is 11.1 × 10⁻¹⁶ Ω m² in the ab plane and 22.4 along c, with a harmonic mean of 13.4."]}, "run_times": {"this_property": ["r²SCAN single point with band energies, 3 runs (4 atoms, 3,600 k-points, spin-polarised): from 10 s (bands at 225 k-points) to 16 s (bands at 320 k-points) on 16 vCPUs (AMD EPYC), summing to 39 s.", "BoltzTraP2, band interpolation and Boltzmann transport, 2 runs (4 atoms, 6 bands): 9 s (225 irreducible k-points) and 9 s (565 irreducible k-points) on 4 vCPUs (Intel Xeon).", "Together these used 12 vCPU-minutes."]}}